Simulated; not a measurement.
{"formula": "Y6PtS5", "space_group": "C2/m", "property": "electric field gradients and quadrupole couplings", "method": {"name": "r²SCAN", "program": "dft", "known_error": "In our tests on 74 crystals, 83 quadrupole couplings of various elements lay typically 10% from the measured ones, and within 25% four times in five, though small ones can be far off."}, "notes": ["The gradients are for atoms at rest. Vzz is the tensor's principal value of largest size. A coupling is the size of eQVzz/h, for the isotope's tabulated quadrupole moment Q (Stone, IAEA, INDC(NDS)-0833, 2021). A site's number counts its element's sites in the structure's order.", "Spin–orbit coupling is left out, which can move the gradients at and beside Pt. In our tests it moved some heavy elements' by next to nothing, and Bi's in Bi₂Se₃ by over half."], "caution": "Some of these results are doubtful; see the notes after them.", "values": {"sites": {"Y1": {"Vzz_1e21_V_per_m2": -5.2, "asymmetry": 0.06}, "Y2": {"Vzz_1e21_V_per_m2": -5.02, "asymmetry": 0.02}, "Pt": {"Vzz_1e21_V_per_m2": null}, "S1": {"Vzz_1e21_V_per_m2": -1.67, "asymmetry": 0.54, "Vzz_axis": "at 45° to its shortest bond (to Y)", "isotope": "33S", "quadrupole_coupling_size_MHz": 2.8, "highest_NQR_line_MHz": 1.47}, "S2": {"Vzz_1e21_V_per_m2": 1.0, "asymmetry": 0.15, "Vzz_axis": "at 55° to its shortest bond (to Y)", "isotope": "33S", "quadrupole_coupling_size_MHz": 1.67, "highest_NQR_line_MHz": 0.839}, "S3": {"Vzz_1e21_V_per_m2": -1.01, "asymmetry": 0.58, "Vzz_axis": "at 71° to its shortest bond (to Y)", "isotope": "33S", "quadrupole_coupling_size_MHz": 1.7, "highest_NQR_line_MHz": 0.894}}}, "structure": {"cell": {"a": 6.864, "b": 11.88, "c": 6.836, "beta": 109.67}, "sites": [["Y", "4i", 0.2482, 0, 0.7504], ["Y", "8j", 0.2469, 0.1659, 0.2463], ["Pt", "2a", 0, 0, 0], ["S", "2d", 0, 0.5, 0.5], ["S", "4g", 0, 0.3342, 0], ["S", "4h", 0, 0.1712, 0.5]], "relaxed_in": "r²SCAN", "starting_structure": "a calculated one from the Alexandria database"}, "ground_state": {"method": "r²SCAN", "program": "dft", "energy_above_hull_meV_per_atom": 0, "magnetic_order": "none"}, "notes_on_the_results": {"notes": ["In 10²¹ V/m², Vzz comes out as +8.06 (asymmetry 0.64) at Pt. That isn't given as a value, since it's what is left of large parts that cancel, on which our codes have disagreed.", "By Löwdin's projections, S1's p orbital along the axis of Vzz holds 1.60 electrons, and the two across it 1.58 each on average; S2's p orbital along the axis of Vzz holds 1.58 electrons, and the two across it 1.58 each on average; S3's p orbital along the axis of Vzz holds 1.59 electrons, and the two across it 1.58 each on average. These counts move charge from anions to cations, so they compare only between sites with like neighbours, and to about 0.03 electron. In our tests an imbalance of under 0.2 electron followed the gradient poorly.", "At Y1 and Y2, a coarser mesh of k-points may change the gradient by up to a quarter, or by 0.04 × 10²¹ V/m² where it is small."]}, "run_times": {"this_property": ["r²SCAN single point with electric field gradients, 2 runs (12 atoms): 12 s (392 k-points) and 18 s (720 k-points) on 16 vCPUs (AMD EPYC).", "r²SCAN single point (12 atoms, 392 k-points): 14 s on 16 vCPUs (AMD EPYC).", "Together these used 12 vCPU-minutes."]}}